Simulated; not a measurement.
{"formula": "NaSn2SbCl8", "space_group": "P2/m", "property": "refractive index and optical absorption", "method": {"name": "r²SCAN+rVV10 by independent particles, moved to HSE06's gap, without excitons, local fields, phonons or spin–orbit coupling", "program": "dft", "known_error": "In our tests on 54 crystals with direct gaps over 1.2 eV, it missed the refractive index measured below the gap by 3% on average, while Abbe numbers were about a quarter too high, and absorption near the edge was often only half the measured."}, "notes": ["If p, d or f levels of Sb form a band edge, spin–orbit coupling mixes them, which can brighten a weak or forbidden transition, though not one that parity forbids, and can shrink the spread between polarisations.", "The onsets share the error of HSE06's gap. In our tests on 31 oxides and halides of Zn, Cd, Ga, In, Ge, Sn or Sb, HSE06's gap was nearly always narrower than the measured one, by 0.55 eV on average.", "Coordinates of k are in the reciprocal axes of the conventional cell.", "The remaining notes are on the crystal's structure and ground state.", "The gap of a halide in r²SCAN+rVV10 is typically 25 to 35% too narrow, by our tests.", "With spin–orbit coupling a gap in r²SCAN+rVV10 is usually too narrow, so it needn't be nearer the real one than the gap without."], "caution": "Some of these results are doubtful; see the notes after them.", "structure": {"cell": {"a": 6.368, "b": 8.133, "c": 6.662, "beta": 91.33}, "sites": [["Na", "1a", 0, 0, 0], ["Sn", "2l", 0.5, 0.2466, 0.5], ["Sb", "1b", 0, 0.5, 0], ["Cl", "2m", 0.2659, 0, 0.6518], ["Cl", "2n", 0.2223, 0.5, 0.6713], ["Cl", "4o", 0.2415, 0.2577, 0.1468]], "relaxed_in": "r²SCAN+rVV10", "starting_structure": "a calculated one from the Alexandria database"}, "values": {"refractive_index_at_long_wavelengths": 2.13, "electronic_permittivity": 4.52, "refractive_index_at_589_nm": 2.27, "refractive_index_at_589_nm_by_polarisation": {"along b": 2.2, "nearly perpendicular to the bc plane": 2.3, "at 6° from c": 2.3}, "birefringence_at_long_wavelengths": 0.048, "birefringence_at_589_nm": 0.098, "abbe_number": 9.1, "onset_of_direct_absorption_at_1_per_μm_eV": 3.12, "onset_above_band_gap_eV": 0.47, "onset_of_direct_absorption_at_10_per_μm_eV": 3.31, "direct_absorption_at_589_nm_per_μm": 0, "efficiency_of_an_ideal_solar_cell_0.5_μm_thick_by_direct_absorption_percent": 2.8}, "ground_state": {"method": "r²SCAN+rVV10", "program": "dft", "energy_above_hull_meV_per_atom": 63, "magnetic_order": "none"}, "notes_on_the_results": {"notes": ["Every transition is moved up by 0.47 eV, which makes the least direct gap 3.08 eV, as in HSE06. The band gap in HSE06 is 2.66 eV, and without phonons nothing is absorbed between the two.", "The transition across r²SCAN+rVV10's least direct gap, at a point near k = (0.17, 0.49, 0.17), is weak: its Kane energy 2|p|²/m is 0.07 eV, as a mean over polarisations. The first transition at that point whose mean Kane energy is 1 eV or more lies 0.65 eV higher.", "Some polarisation reaches 1 per μm at 3.11 eV, and at 3.26 eV all of them do, a spread of 0.15 eV. The first polarisation lies nearly perpendicular to the bc plane and the last nearly perpendicular to the ab plane, 78° apart.", "Up to 10 eV, the mean ε₂, smoothed by 0.1 eV, has peaks of 4.3 at 3.7 eV and 7.5 at 6.0 eV.", "Sunlight (AM1.5G) offers 4.4 mA/cm² above the band gap of 2.66 eV, of which a film 500 nm thick on a mirror, with no reflection at its front, absorbs 1.3 by direct transitions. With only the radiative loss of a perfect absorber with that gap, a film's efficiency would be 2.8%. With so indirect a gap a real film also absorbs with a phonon's help, as silicon does, and could be far more efficient.", "Spin–orbit coupling, which is left out, narrows the least direct gap by 0.14 eV, and may move the onsets by as much."]}, "run_times": {"this_property": ["HSE06 single point with band energies (12 atoms, 36 k-points, bands at 10 k-points): 27 s on 16 vCPUs (Intel Xeon).", "r²SCAN+rVV10 single point with independent-particle optics (12 atoms, 54 k-points, 116 bands, k·p interpolation between the k-points): 1.7 min on 4 vCPUs (Intel Xeon).", "r²SCAN+rVV10 single point with independent-particle optics (12 atoms, 54 k-points, 1 k-point for the optics, 27 empty bands): 58 s on 4 vCPUs (Intel Xeon).", "Together these used 18 vCPU-minutes."]}}